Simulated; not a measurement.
{"formula": "V2O3F3", "space_group": "P1", "property": "effective masses", "method": {"name": "r²SCAN+U without spin–orbit coupling or phonons, as the bare bands' conductivity masses, averaged over each edge's carriers at 300 K", "program": "The DFT code and BoltzTraP2 26.3.1"}, "notes": ["A carrier's mass is the harmonic mean over directions.", "The distance to the next band is the least at one k-point, among the states within 0.1 eV of the edge.", "The moments are held in their order, which a real crystal may have lost at 300 K. Another order, even of nearly the same energy, can halve or double a heavy mass.", "Values are capped at 50 mₑ. A heavier mass is only rough, and the interpolation's noise can make it far too light.", "These masses can depend strongly on the U, and with the same U two codes differed by a quarter in one of our tests. Real carriers in such a crystal may hop as small polarons, which are left out.", "The remaining notes are on the crystal's structure and ground state.", "r²SCAN+U can choose the wrong magnetic order, or give one to a crystal that really has none.", "A U can give moments to a compound with one d electron that really has none, as it does the metal SrVO₃, and VO₂, whose ions really pair."], "caution": "Some of these results are doubtful; see the notes after them.", "values": {"electron_mass_mₑ": 39, "electron_masses_by_direction_mₑ": {"at 7° from the normal to the bc plane": 21, "at 23° from b": "over 50", "at 2° from [011]": "over 50"}, "electron_density_of_states_mass_mₑ": 14, "effective_density_of_conduction_states_at_300_K_per_cm3": 1.3e+21, "distance_to_the_next_conduction_band_of_its_spin_eV": 0.1, "hole_mass_mₑ": "over 50", "hole_masses_by_direction_mₑ": {"along b": 21, "at 2° from the normal to the bc plane": "over 50", "at 2° from c": "over 50"}, "hole_density_of_states_mass_mₑ": 17, "effective_density_of_valence_states_at_300_K_per_cm3": 1.8e+21, "distance_to_the_next_valence_band_of_its_spin_eV": 0.02}, "structure": {"cell": {"a": 5.165, "b": 5.154, "c": 12.987, "alpha": 88.94, "beta": 89.8, "gamma": 60.29}, "sites": [["V", "1a", 0, 0, 0], ["V", "1a", 0.0265, 0.9633, 0.5], ["V", "1a", 0.3223, 0.3583, 0.3408], ["V", "1a", 0.391, 0.3447, 0.8275], ["V", "1a", 0.6467, 0.657, 0.1588], ["V", "1a", 0.7209, 0.6298, 0.6685], ["O", "1a", 0.0063, 0.4257, 0.7408], ["O", "1a", 0.1342, 0.2334, 0.4044], ["O", "1a", 0.2675, 0.6532, 0.4074], ["O", "1a", 0.3703, 0.7664, 0.0755], ["O", "1a", 0.4376, 0.5542, 0.7379], ["O", "1a", 0.602, 0.4369, 0.2387], ["O", "1a", 0.6791, 0.249, 0.9039], ["O", "1a", 0.8047, 0.9125, 0.0748], ["O", "1a", 0.9239, 0.7715, 0.5748], ["F", "1a", 0.0437, 0.5648, 0.2374], ["F", "1a", 0.1066, 0.6684, 0.905], ["F", "1a", 0.2523, 0.1045, 0.9066], ["F", "1a", 0.3562, 0.9189, 0.5763], ["F", "1a", 0.4724, 0.996, 0.2381], ["F", "1a", 0.585, 0.9953, 0.7462], ["F", "1a", 0.7001, 0.0843, 0.3995], ["F", "1a", 0.7675, 0.3448, 0.5664], ["F", "1a", 0.9415, 0.3513, 0.0743]], "relaxed_in": "r²SCAN+U (U = 1 eV on V)", "starting_structure": "a calculated one from the Materials Project"}, "ground_state": {"method": "r²SCAN+U", "program": "dft", "energy_above_hull_meV_per_atom": 16, "magnetic_order": "antiferromagnetic"}, "notes_on_the_results": {"notes": ["Electrons: 20.8 mₑ at 7° from the normal to the bc plane, 55 at 23° from b and 90 at 2° from [011], with a harmonic mean of 38.8. Their density-of-states mass, with all bands and valleys, is 14.0 mₑ. At the edge's own wavevector, the next band of its spin lies 0.19 eV higher. Among the states within 0.1 eV of the edge, that vertical distance falls to about 0.10 eV.", "Holes: 20.6 mₑ along b, 340 at 2° from the normal to the bc plane and 2700 at 2° from c, with a harmonic mean of 58. Their density-of-states mass, with all bands and valleys, is 17.4 mₑ. At the edge's own wavevector, the next band of its spin lies 0.07 eV lower. Among the states within 0.1 eV of the edge, that vertical distance falls to about 0.02 eV.", "The gap of these bands, 1.53 eV, is well under HSE06's, 2.85, but HSE06 can overstate the gaps of such compounds, so either may be the nearer.", "The magnetic cell is twice as large as the crystal's primitive cell. That folds the bands, so the next band can be the same one, brought from another wavevector.", "The remaining notes are on the crystal's structure and ground state.", "Another structure of this formula, one built by analogy in space group P-1, is large and not calculated here, and lies about 11 meV per atom below the crystal by learned potentials' estimate. The estimate rests on a structure that a learned potential relaxed, and DFT didn't."], "on_the_method": {"known_error": "We have no test on magnets or on bands as narrow as its electrons' and holes', whose masses depend strongly on the functional and the U, and whose real carriers often hop as small polarons."}}, "run_times": {"this_property": ["r²SCAN+U single point with band energies, 5 runs (48 atoms, 96 k-points, spin-polarised): from 75 s (bands at 2 k-points) to 10 min (bands at 320 k-points) on 16 vCPUs (AMD EPYC), summing to 27 min.", "BoltzTraP2, band interpolation and Boltzmann transport (48 atoms, 22 bands, 124 irreducible k-points): 6 s on 4 vCPUs (AMD EPYC).", "Together these used 7.1 vCPU-hours."]}}